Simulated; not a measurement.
{"formula": "Pd2SnGe", "space_group": "P2_1/c", "property": "orbital make-up of the electronic states", "method": {"name": "r²SCAN, with Löwdin's projections of the states", "program": "our DFT code", "known_error": "In our tests on 61 crystals, our DFT code and VASP agreed within 0.05 eV on a centre and 1 point on a share nine times in ten, but another choice of orbitals often changes a share by 10 to 60% of itself, and typically moves a centre by 0.1 eV, or by 0.3 for an early metal's d and 0.7 for a metal's p."}, "notes": ["Our DFT code projects the states on free atoms' orbitals, made orthogonal by Löwdin's method, and our own script averages over energy, so counts and shares are approximate.", "A shell's centre is the mean energy of the middle 80% of its filled states, over all its element's atoms, and its marks are the means around their 10% and 90% points. Its count includes its share of the bonds, so a formally empty shell has one too.", "Energies are from the Fermi level, and states are counted down to −12 eV, or −17 for Sn 5s, Sn 5p, Ge 4s and Ge 4p. A shell may have gaps between its marks, so its centre is a mean and needn't be a level. Weight in a distant band can pull a mark far out, and the centre too.", "Densities of states are of both spins, and are converged to about 5%, except beside narrow peaks and in dips. Those at the Fermi level are averaged over about 0.1 eV, so beside a steep edge they take in its tail.", "The rest of the states lies in shells that aren't named, such as most elements' outer s, or in no orbital, as between the atoms. Most metals' empty p shells aren't projected on, so their neighbours' counts and shares take in part of that weight.", "These states are calculated without spin–orbit coupling, which would split Sn 5p."], "values": {"filled_shells": {"Pd 4d": {"electrons_per_atom": 9.3, "centre_eV": -3.86, "lower_mark_eV": -5.6, "upper_mark_eV": -2.3}, "Sn 5s": {"electrons_per_atom": 1.5, "centre_eV": -7.67, "lower_mark_eV": -10.0, "upper_mark_eV": -2.0}, "Sn 5p": {"electrons_per_atom": 2.5, "centre_eV": -3.7, "lower_mark_eV": -7.4, "upper_mark_eV": -0.9}, "Ge 4s": {"electrons_per_atom": 1.5, "centre_eV": -8.93, "lower_mark_eV": -11.0, "upper_mark_eV": -2.4}, "Ge 4p": {"electrons_per_atom": 2.6, "centre_eV": -3.86, "lower_mark_eV": -7.0, "upper_mark_eV": -0.9}}, "states_at_the_fermi_level_per_eV_per_atom": 0.3, "mean_states_per_eV_per_atom_in_ranges_from_the_fermi_level": {"−1.5 to 0 eV": 0.34, "−0.3 to 0 eV": 0.29, "0 to 0.3 eV": 0.31, "0 to 1.5 eV": 0.36}, "shares_at_the_fermi_level_percent": {"Pd 4d": 31, "Ge 4p": 25, "Sn 5p": 23, "Sn 5s": 8, "Ge 4s": 7, "the rest": 6}, "states_at_the_fermi_level_per_eV_per_atom_of_its_element": {"Pd 4d": 0.19, "Sn 5s": 0.092, "Sn 5p": 0.27, "Ge 4s": 0.089, "Ge 4p": 0.3}}, "structure": {"cell": {"a": 7.398, "b": 6.485, "c": 5.934, "beta": 90.14}, "sites": [["Pd", "4e", 0.1048, 0.1919, 0.4973], ["Pd", "4e", 0.346, 0.7009, 0.0084], ["Sn", "4e", 0.3769, 0.095, 0.1991], ["Ge", "4e", 0.1191, 0.5666, 0.3123]], "relaxed_in": "r²SCAN", "starting_structure": "a calculated one from the Alexandria database"}, "ground_state": {"method": "r²SCAN", "program": "our DFT code", "energy_above_hull_meV_per_atom": 5, "magnetic_order": "none"}, "notes_on_the_results": {"notes": ["Within 1.5 eV of the Fermi level the density of states, per eV and atom and averaged over about 0.1 eV, is highest (0.50) at −1.40 eV. Within 1.5 eV of the Fermi level it is lowest (0.23) at −0.55 eV."]}, "run_times": {"this_property": ["Our DFT code, r²SCAN single point with density of states (16 atoms, 180 k-points, 990-point k-mesh for the density of states): 87 s on 16 vCPUs (AMD EPYC)."]}}